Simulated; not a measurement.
{"formula": "HgI2", "space_group": "P4_2/nmc", "property": "Seebeck coefficient against doping and temperature", "of": {"carriers": "electrons"}, "method": {"name": "Boltzmann equation at a constant relaxation time, on HSE06's bands with spin–orbit coupling, as our own script fitted them to its levels and r²SCAN's", "program": "The DFT code and BoltzTraP2 26.3.1", "known_error": "In our only tests with gaps over 1 eV in r²SCAN, on three oxides and TiCoSb, whose gaps reach 2.2 eV, it fell short of all 14 measured coefficients, typically by a third. Our checks add no k-points between the lines that a note describes, so a value can occasionally be off by several times what they show, above all where many bands cross near an edge, as in a supercell."}, "notes": ["Each mass is that of one parabolic band with as many electrons and the same conductivity or Seebeck coefficient.", "The values without an axis are for grains of all orientations side by side.", "While one sign of carrier conducts, the coefficient depends on how the relaxation time changes with energy, and not on its length. The second set of values has scattering in proportion to the density of states, which in doped crystals missed measurements by more, nearly always falling short, and sometimes had the wrong sign.", "Doping only moves the Fermi level in the static crystal's bands, which is crude at 10²¹ per cm³. Phonon drag and polarons are left out, and whether the crystal can be so doped or so heated isn't calculated.", "The remaining notes are on the crystal's structure and ground state.", "The gap of a halide in r²SCAN+rVV10 is typically 25 to 35% too narrow, by our tests.", "With spin–orbit coupling a gap in r²SCAN+rVV10 is usually too narrow, so it needn't be nearer the real one than the gap without."], "caution": "Some of these results are doubtful; see the notes after them.", "structure": {"origin_choice": 2, "cell": {"a": 4.4, "c": 12.466}, "sites": [["Hg", "2a", 0.75, 0.25, 0.75], ["I", "4d", 0.25, 0.25, 0.1085]], "relaxed_in": "r²SCAN+rVV10", "starting_structure": "a measured one from the Crystallography Open Database"}, "values": {"net_doping_per_cm3": [1e+18, 1e+19, 1e+20, 1e+21], "seebeck_coefficient_microvolt_per_K": {"300 K": [-298, -125, -34, null], "600 K": [-390, -202, -69, null], "900 K": [-450, -258, -109, null]}, "seebeck_coefficient_with_scattering_by_density_of_states_microvolt_per_K": {"300 K": [-250, -84, -9, null], "600 K": [-334, -149, -20, null], "900 K": [-386, -194, -37, null]}, "seebeck_coefficient_by_axis_microvolt_per_K": {"a": {"300 K": [-297, -124, -34, null], "600 K": [-390, -202, -69, null], "900 K": [-450, -258, -111, null]}, "c": {"300 K": [-299, -126, -35, null], "600 K": [-392, -203, -69, null], "900 K": [-450, -257, -103, null]}}, "conductivity_over_relaxation_time_1e18_per_ohm_m_s": {"300 K": [0.12, 1.2, 8.8, null], "600 K": [0.11, 1.1, 8.5, null], "900 K": [0.1, 0.98, 7.8, null]}, "conductivity_over_relaxation_time_by_axis_1e18_per_ohm_m_s": {"a": {"300 K": [0.13, 1.2, 9.3, null], "600 K": [0.12, 1.2, 8.9, null], "900 K": [0.11, 1.0, 8.3, null]}, "c": {"300 K": [0.11, 1.0, 8.0, null], "600 K": [0.099, 0.96, 7.6, null], "900 K": [0.09, 0.87, 6.9, null]}}, "undoped_seebeck_coefficient_microvolt_per_K": {"900 K": -668}, "undoped_seebeck_coefficient_with_scattering_by_density_of_states_microvolt_per_K": {"900 K": -947}, "undoped_seebeck_coefficient_by_axis_microvolt_per_K": {"a": {"900 K": -634}, "c": {"900 K": -754}}, "undoped_conductivity_over_relaxation_time_1e18_per_ohm_m_s": {"900 K": 8.2e-05}, "undoped_conductivity_over_relaxation_time_by_axis_1e18_per_ohm_m_s": {"a": {"900 K": 8.9e-05}, "c": {"900 K": 7e-05}}, "undoped_carriers_of_each_sign_per_cm3": {"900 K": 670000000000000.0}, "fermi_level_above_the_conduction_band_bottom_eV": {"300 K": [-0.02, 0.07, 0.3, null], "600 K": [-0.1, 0.03, 0.29, null], "900 K": [-0.21, -0.02, 0.26, null]}, "conductivity_mass_in_electron_masses": {"300 K": [0.23, 0.24, 0.32, null], "600 K": [0.25, 0.26, 0.33, null], "900 K": [0.28, 0.29, 0.36, null]}, "seebeck_mass_in_electron_masses": {"300 K": [0.22, 0.22, 0.24, null], "600 K": [0.22, 0.23, 0.26, null], "900 K": [0.24, 0.24, 0.29, null]}, "highest_power_factor_over_relaxation_time_1e10_W_per_m_K2_s": {"300 K": 1.8, "600 K": 5.9, "900 K": 13}, "doping_at_that_power_factor_per_cm3": {"300 K": 9e+18, "600 K": 3e+20, "900 K": 4e+20}, "seebeck_coefficient_at_that_power_factor_microvolt_per_K": {"300 K": -135, "600 K": -56, "900 K": -80}, "with_a_coefficient_of_at_least_100_microvolt_per_K": {"highest_power_factor_over_relaxation_time_1e10_W_per_m_K2_s": {"600 K": 4.9, "900 K": 9.4}, "doping_at_that_power_factor_per_cm3": {"600 K": 3e+19, "900 K": 1e+20}, "seebeck_coefficient_at_that_power_factor_microvolt_per_K": {"600 K": -138, "900 K": -100}}, "gap_of_these_bands_eV": 1.72}, "ground_state": {"method": "r²SCAN+rVV10", "program": "dft", "energy_above_hull_meV_per_atom": 0, "magnetic_order": "none"}, "notes_on_the_results": {"notes": ["The bands are r²SCAN's, corrected by a fit to HSE06's own levels at 38 k-points. Near the edges the fit misses a point that is left out of it by about 2 meV, on average.", "The bands have a gap of 1.72 eV, against a gap of 1.20 eV in r²SCAN with spin–orbit coupling.", "The sums count the calculated bands' states within 1.2 eV of the band edges, with BoltzTraP2's limit on the Fermi function's argument (fd._FD_XMAX) set to 60. For the second set, our script finds the mean squared velocity at each energy in bins of 0.005 meV, on up to eight randomly shifted k-meshes.", "BoltzTraP2 interpolated the bands from 279 k-points that symmetry leaves distinct, and misses further points near the edges by about 1 meV. The crystal's lattice planes lie up to 12.5 Å apart, so each k-point near a band edge was put on a line of 16 across the zone, at right angles to those planes. As a check, the sums were repeated with lines of half as many, and with a Fourier series that is smoother from one line to the next, each time with other random shifts. That changes the given tables of Seebeck coefficients and conductivities by 3% or less, with a coefficient's size taken as at least 86 μV/K and at most 500.", "The undoped values hang on the gap, and the coefficient above all on the assumption that electrons and holes have the same relaxation time. At 900 K they hold only for a perfect crystal, since a real one's defects can outnumber so few carriers. At 300 and 600 K so few carriers cross the gap that they aren't given.", "A null Seebeck coefficient at one doping is where the Fermi level would lie over 0.5 eV beyond the gap, which wasn't calculated.", "The highest power factor is sought among the dopings of 10¹⁷ to 10²¹ per cm³ that give the coefficient the carriers' own sign, and leave the Fermi level within 0.5 eV of the gap. At 600 and 900 K it is still rising at one of those limits. At 600 and 900 K its coefficient is under 100 μV/K in size, so the carriers' own conduction of heat would leave a poor thermoelectric."]}, "run_times": {"this_property": ["r²SCAN single point, 2 runs (6 atoms): 6 s (36 k-points) and 10 s (144 k-points) on 4 vCPUs (AMD EPYC).", "r²SCAN single point with band energies, 2 runs (6 atoms, 36 k-points): 7 s (bands at 3 k-points) and 10 s (bands at 40 k-points) on 4 vCPUs (AMD EPYC).", "r²SCAN+SOC single point with band energies, 2 runs (6 atoms, 36 k-points): 10 s (bands at 26 k-points) and 12 s (bands at 49 k-points) on 16 vCPUs (AMD EPYC).", "r²SCAN+SOC single point with band energies, 3 runs (6 atoms, 36 k-points): from 12 s (bands at 3 k-points) to 20 s (bands at 19 k-points) on 4 vCPUs (AMD EPYC), summing to 49 s.", "Gaussian-process model of a hybrid's correction to the bands, 3 runs: 1 s each on 4 vCPUs (AMD EPYC), summing to 3 s.", "HSE06+SOC single point with band energies, 2 runs (6 atoms, 16 k-points, light settings): 88 s (bands at 18 k-points) and 89 s (bands at 14 k-points) on 16 vCPUs.", "r²SCAN+SOC single point with band energies, 2 runs (6 atoms, 36 k-points, bands at 106 k-points): 21 to 23 s each on 16 vCPUs (Intel Xeon).", "BoltzTraP2, band interpolation and Boltzmann transport, 3 runs (6 atoms, 7 bands): from 23 s to 32 s (both of those: 279 irreducible k-points) on 4 vCPUs (AMD EPYC), summing to 85 s.", "Together these used 76 vCPU-minutes."]}}